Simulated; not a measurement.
{"formula": "GeSb4Te7", "space_group": "P-3m1", "property": "band gap under pressure", "method": {"name": "r²SCAN+rVV10, from cells of slightly less and more volume with the shape and atoms relaxed, at 0 K", "program": "dft", "known_error": "In our tests of r²SCAN on nine mostly stiff crystals without moments, the gap's dE/d ln V was on average 1.0 eV from the measured one and its dE/dP 7 meV per GPa, though a soft crystal's error per GPa can be many times that."}, "notes": ["Its molecules, chains or layers are only weakly bound to one another, so the modulus, and any slope per GPa, is rough.", "The remaining notes are on the crystal's structure and ground state.", "Without spin–orbit coupling, a narrow gap in r²SCAN+rVV10 of a compound of Sb, Te, Hg or Tl can be too wide as well as too narrow.", "With spin–orbit coupling a gap in r²SCAN+rVV10 is usually too narrow, so it needn't be nearer the real one than the gap without."], "caution": "Some of these results are doubtful; see the notes after them.", "values": {"gap_slope_with_pressure_meV_per_GPa": -155, "gap_slope_with_log_volume_eV": 4.71, "least_direct_gap_slope_with_log_volume_eV": 7.01, "hydrostatic_bulk_modulus_GPa": 30.4}, "structure": {"cell": {"a": 4.269, "c": 24.073}, "sites": [["Ge", "1a", 0, 0, 0], ["Sb", "2d", "1/3", "2/3", 0.1527], ["Sb", "2d", "1/3", "2/3", 0.4176], ["Te", "1b", 0, 0, 0.5], ["Te", "2c", 0, 0, 0.2233], ["Te", "2d", "1/3", "2/3", 0.6532], ["Te", "2d", "1/3", "2/3", 0.9306]], "relaxed_in": "r²SCAN+rVV10", "starting_structure": "a calculated one from the Materials Project"}, "ground_state": {"method": "r²SCAN+rVV10", "program": "dft", "energy_above_hull_meV_per_atom": 2, "band_gap_eV": 0.31, "band_gap_with_spin_orbit_eV": 0.0, "magnetic_order": "none"}, "notes_on_the_results": {"notes": ["With 1% less and more volume (steps of 0.01 in ln V), and the shape and atoms relaxed, the pressure changes by +0.32 and −0.29 GPa, which is a bulk modulus of 30.4 GPa. Each 1% of volume changes a by 0.18% and c by 0.64%.", "The r²SCAN+rVV10 gap changes by −47 meV when squeezed and by +48 meV when stretched, so dE/d ln V is 4.71 eV and dE/dP is −155.1 meV per GPa.", "The least direct gap changes by −70 meV when squeezed and by +70 meV when stretched, so its dE/d ln V is 7.01 eV and its dE/dP is −230.9 meV per GPa.", "Spin–orbit coupling closes the gap in r²SCAN+rVV10, so these values, which leave it out, may be far off."]}, "run_times": {"this_property": ["r²SCAN+rVV10 relaxation in a fixed cell, 7 runs (12 atoms, 144 k-points): from 17 s (1 step) to 77 s (4 steps) on 16 vCPUs, summing to 3.8 min.", "r²SCAN+rVV10 single point with band energies, 3 runs (12 atoms, 144 k-points, bands at 28 k-points): 9 to 25 s each on 16 vCPUs (AMD EPYC), summing to 44 s.", "Together these used 73 vCPU-minutes."]}}